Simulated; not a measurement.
{"formula": "Cs4MnGe3Br12", "space_group": "Im-3m", "property": "effective masses", "method": {"name": "r²SCAN+U+rVV10 without spin–orbit coupling or phonons, as the bare bands' conductivity masses, averaged over each edge's carriers at 300 K", "program": "The DFT code and BoltzTraP2 26.3.1", "known_error": "We have no test on magnets, whose masses depend strongly on the functional and the U."}, "notes": ["The distance to the next band is the least at one k-point, among the states within 0.1 eV of the edge.", "The moments are held in their order, which a real crystal may have lost at 300 K. Another order, even of nearly the same energy, can halve or double a heavy mass.", "The calculated cell is nearly 8 copies of a smaller one. That folds the bands, so the next band can be the same one, brought from another wavevector.", "These masses can depend strongly on the U, and with the same U two codes differed by a quarter in one of our tests. Real carriers in such a crystal may hop as small polarons, which are left out.", "The remaining notes are on the crystal's structure and ground state.", "In our tests on five chlorides and bromides, the gap in r²SCAN with a U was up to 1.5 eV too narrow.", "r²SCAN+U+rVV10 can choose the wrong magnetic order, or give one to a crystal that really has none."], "structure": {"cell": {"a": 10.935}, "sites": [["Cs", "8c", 0.25, 0.25, 0.25], ["Mn", "2a", 0, 0, 0], ["Ge", "6b", 0, 0.5, 0.5], ["Br", "12d", 0.25, 0, 0.5], ["Br", "12e", 0.2455, 0, 0]], "relaxed_in": "r²SCAN+U+rVV10 (U = 1.7 eV on Mn)", "starting_structure": "a calculated one from the Alexandria database"}, "values": {"electron_mass_mₑ": 0.27, "electron_density_of_states_mass_mₑ": 1.2, "effective_density_of_conduction_states_at_300_K_per_cm3": 3.2e+19, "distance_to_the_next_conduction_band_of_its_spin_eV": 0.0, "hole_mass_mₑ": 0.22, "hole_density_of_states_mass_mₑ": 0.21, "effective_density_of_valence_states_at_300_K_per_cm3": 2.4e+18, "distance_to_the_next_valence_band_of_its_spin_eV": 0.49}, "ground_state": {"method": "r²SCAN+U+rVV10", "program": "dft", "energy_above_hull_meV_per_atom": 19, "magnetic_order": "antiferromagnetic"}, "notes_on_the_results": {"notes": ["Three bands of one spin meet at the conduction bottom, to within 5 meV."]}, "run_times": {"this_property": ["r²SCAN+U+rVV10 single point with band energies, 9 runs (40 atoms, 32 k-points, spin-polarised): from 34 s (bands at 1 k-point) to 13 min (bands at 160 k-points) on 16 vCPUs, summing to 52 min.", "BoltzTraP2, band interpolation and Boltzmann transport (40 atoms, 12 bands, 584 irreducible k-points): 6 s on 4 vCPUs (AMD EPYC).", "Together these used 14 vCPU-hours."]}}